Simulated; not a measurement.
{"formula": "V6WAl2", "space_group": "P-31m", "property": "magnetic ground state among collinear orders", "method": {"name": "r²SCAN", "program": "dft", "known_error": "On metals of V to Ni other than oxides and halides in our tests, it told rightly whether a magnet has a net moment or is an antiferromagnet in 82 of 96, made strong magnets' net moments 14% too large on average, and gave moments to 13 of 22 that have no magnetic order. Its competing phases and elements may have used any of our builds. Put on one zero, their energies agreed within 0.13 meV per atom in nine of ten, but about one magnetic run in fifty ended in another state."}, "notes": ["The moments are spins alone, and a site's is that within a sphere whose radius is about 0.4 of its atom's shortest bond.", "The values with spin–orbit coupling rest on a further run, with no atom moved and the spins started along c. All the others leave it out.", "Plain r²SCAN's moments in the antiferromagnetic metals that we tested were about right where the measured ones are large, but 1 to 2 μB too high where those are about 2 μB or less. Plain r²SCAN also gives moments, small or large, to many metals that have no magnetic order."], "caution": "Some of these results are doubtful; see the notes after them.", "values": {"magnetic_order": "antiferromagnetic", "kind_of_order_is_decided_in_this_method": false, "net_moment_μB_per_formula_unit": 0.0, "site_moments_μB": {"V": [0.55, -0.55]}, "with_spin_orbit": {"sizes_of_spin_moments_μB": {"V": 0.5}}, "without_it_on_the_same_k_points": {"sizes_of_spin_moments_μB": {"V": 0.5}}, "list_of_orders": [{"order": "the ground state's order (spins opposed in half of the V–V pairs at 2.60 Å)", "energy_meV_per_magnetic_atom": -2.0}, {"order": "parallel spins (0.1 μB on V)", "energy_meV_per_magnetic_atom": 0}, {"order": "no moments", "energy_meV_per_magnetic_atom": 0.9}]}, "structure": {"cell": {"a": 7.503, "c": 2.599}, "sites": [["V", "6k", 0.3308, 0, 0.344], ["W", "1a", 0, 0, 0], ["Al", "2c", "1/3", "2/3", 0]], "relaxed_in": "r²SCAN", "starting_structure": "a calculated one from the Alexandria database"}, "ground_state": {"method": "r²SCAN", "program": "dft", "energy_above_hull_meV_per_atom": 120}, "notes_on_the_results": {"notes": ["By their coarse meshes of k-points, the list's energies can be several meV off.", "The magnetic order is undecided, since the lowest states are too close to rank with confidence. One of them has a net moment of 0.8 μB per formula unit, and the values are for another. Spins are opposed in half of the V–V pairs at 2.60 Å and in none at 2.67 Å. DFT often gives a metal weak moments that the real one lacks, so this one's may not be real.", "This is the lowest state found from 12 collinear starts. The list's distances and energies, per V, are from rougher runs with fewer k-points, on the structure relaxed from parallel spins. With the two compared states relaxed and with the full k-points, this state lies 2.5 meV per V below parallel spins."]}}